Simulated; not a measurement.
{"formula": "VMo5Cr4", "space_group": "P4/mmm", "property": "orbital make-up of the electronic states", "method": {"name": "r²SCAN, with Löwdin's projections of the states", "program": "our DFT code", "known_error": "In our tests on 61 crystals, our DFT code and VASP agreed within 0.05 eV on a centre and 1 point on a share nine times in ten, but another choice of orbitals often changes a share by 10 to 60% of itself, and typically moves a centre by 0.1 eV, or by 0.3 for an early metal's d and 0.7 for a metal's p."}, "notes": ["Our DFT code projects the states on free atoms' orbitals, made orthogonal by Löwdin's method, and our own script averages over energy, so counts and shares are approximate.", "A shell's centre is the mean energy of the middle 80% of its filled states, over all its element's atoms, and its marks are the means around their 10% and 90% points. Its count includes its share of the bonds, so a formally empty shell has one too.", "Energies are from the Fermi level, and states are counted down to −17 eV. A shell may have gaps between its marks, so its centre is a mean and needn't be a level. Weight in a distant band can pull a mark far out, and the centre too.", "Densities of states are of both spins, and are converged to about 5%, except beside narrow peaks and in dips. Those at the Fermi level are averaged over about 0.1 eV, so beside a steep edge they take in its tail.", "The rest of the states lies in shells that aren't named, such as most elements' outer s, or in no orbital, as between the atoms. Most metals' empty p shells aren't projected on, so their neighbours' counts and shares take in part of that weight.", "The remaining notes are on the crystal's structure and ground state.", "r²SCAN puts the magnetic metals Cr, Fe and Co too low in energy beside many of their compounds, so one that has been made can seem unstable, most of all where that element is among its competing phases."], "caution": "The crystal's structure or ground state is in some doubt; see the notes after the results.", "values": {"filled_shells": {"V 3d": {"electrons_per_atom": 3.9, "centre_eV": -1.82, "lower_mark_eV": -3.8, "upper_mark_eV": -0.4}, "Mo 4d": {"electrons_per_atom": 5.2, "centre_eV": -2.79, "lower_mark_eV": -4.5, "upper_mark_eV": -1.0}, "Cr 3d": {"electrons_per_atom": 5.1, "centre_eV": -2.22, "lower_mark_eV": -4.1, "upper_mark_eV": -0.8}}, "states_at_the_fermi_level_per_eV_per_atom": 0.48, "mean_states_per_eV_per_atom_in_ranges_from_the_fermi_level": {"−1.5 to 0 eV": 1.01, "−0.3 to 0 eV": 0.56, "0 to 0.3 eV": 0.5, "0 to 1.5 eV": 1.12}, "shares_at_the_fermi_level_percent": {"Cr 3d": 37, "Mo 4d": 35, "V 3d": 13, "the rest": 15}, "states_at_the_fermi_level_per_eV_per_atom_of_its_element": {"V 3d": 0.61, "Mo 4d": 0.34, "Cr 3d": 0.44}}, "structure": {"cell": {"a": 3.019, "c": 15.103}, "sites": [["V", "1a", 0, 0, 0], ["Mo", "1d", 0.5, 0.5, 0.5], ["Mo", "2h", 0.5, 0.5, 0.1022], ["Mo", "2h", 0.5, 0.5, 0.3011], ["Cr", "2g", 0, 0, 0.2017], ["Cr", "2g", 0, 0, 0.4005]], "relaxed_in": "r²SCAN", "starting_structure": "a calculated one from the Alexandria database"}, "ground_state": {"method": "r²SCAN", "program": "our DFT code", "energy_above_hull_meV_per_atom": 161, "magnetic_order": "ferrimagnetic", "kind_of_order_is_decided_in_this_method": false}, "notes_on_the_results": {"notes": ["Within 1.5 eV of the Fermi level the density of states, per eV and atom and averaged over about 0.1 eV, is highest (1.85) at +1.25 eV. Within 1.5 eV of the Fermi level it is lowest (0.47) at +0.05 eV.", "The remaining notes are on the crystal's structure and ground state.", "The magnetic order is undecided, since the lowest states are too close to rank with confidence. DFT often gives a metal weak moments that the real one lacks, so this one's may not be real."]}, "run_times": {"this_property": ["Our DFT code, r²SCAN single point with density of states (10 atoms, 432 k-points, 2,420-point k-mesh for the density of states, spin-polarised): 45 s on 16 vCPUs (AMD EPYC)."]}}